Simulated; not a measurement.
{"formula": "La2Y3Ru2", "space_group": "C2/m", "property": "Mössbauer parameters", "of": {"nucleus": "99Ru"}, "method": {"name": "r²SCAN", "program": "dft", "known_error": "In our tests its isomer shifts missed 11 measured ones by 0.06 mm/s on average, of a range of 1.9."}, "notes": ["The parameters are for atoms at rest. Velocities are for the γ ray of 89.4 keV. The coupling is eQVzz, for the excited level's tabulated quadrupole moment Q of +231 mb (Stone, IAEA, INDC(NDS)-0833, 2021).", "The isomer shift is against Ru metal, from the density at the nucleus by a straight line that is fitted to the measured shifts of 11 sites. Four of those are complex ions, which we calculated in salts of our own choice. We haven't compared this nucleus's calculated couplings with measured ones."], "values": {"sites": {"Ru": {"isomer_shift_mm_per_s": 0.17, "quadrupole_coupling_mm_per_s": -0.63, "Vzz_1e21_V_per_m2": -8.2, "asymmetry": 0.26, "Vzz_axis": "at 88° to its shortest bond (to La)"}}}, "structure": {"cell": {"a": 12.367, "b": 3.853, "c": 9.124, "beta": 115.32}, "sites": [["La", "4i", 0.3267, 0, 0.2031], ["Y", "2a", 0, 0, 0], ["Y", "4i", 0.1206, 0, 0.416], ["Ru", "4i", 0.3139, 0, 0.7633]], "relaxed_in": "r²SCAN", "starting_structure": "a calculated one from the Alexandria database"}, "ground_state": {"method": "r²SCAN", "program": "dft", "energy_above_hull_meV_per_atom": 25, "magnetic_order": "none"}, "notes_on_the_results": {"notes": ["By Löwdin's projections, Ru's d orbitals hold 7.60 electrons, and dxy + dx²−y² − (dxz + dyz)/2 − dz² is +0.03, with z along the axis of Vzz. These counts move charge from anions to cations, so they compare only between sites with like neighbours, and to about 0.03 electron. A positive imbalance makes Vzz more positive, but uneven p orbitals, which aren't counted, often outweigh it."]}, "run_times": {"this_property": ["r²SCAN single point with electric field gradients, 2 runs (7 atoms): 17 s (960 k-points) and 28 s (2,100 k-points) on 16 vCPUs (AMD EPYC).", "r²SCAN single point (7 atoms, 480 k-points): 12 s on 16 vCPUs (AMD EPYC).", "Together these used 15 vCPU-minutes."]}}